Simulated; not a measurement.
{"fragment": "Ni(CH2CHCH2)Cp", "formula": "NiC8H10", "covered_by": "CH2CHCH2*, 2 in the cell, or 1.7 a nm²", "abbreviations": {"Cp": "cyclopentadienyl, C5H5"}, "face": "NiSi(111)", "about": "Part of a network of reactions for the thermal atomic layer deposition of NiSi on itself. The slab was cut from the crystal at rev-vdW-DF2's lattice (a = 5.156, b = 3.364, c = 5.600 Å), and is 8.2 Å thick, with its lowest 57% of atoms held and Ni and Si outermost. In rev-vdW-DF2 it had the lowest surface energy, by only 1 to 3%, of 39 endings of 9 low-index faces that aren't polar, each in its smallest cell, at chemical potentials midway between those of the film's equilibria with its two neighbouring solids. In rev-vdW-DF2's tests of this slab with Cl, CO and an adatom, a finer k-mesh than the energies' moved an energy of adsorption by up to 0.01 eV (0.8%), a wider cell (where the site was the same) by 0.009 eV (0.7%), and more held layers by 0.03 eV (2.3%), where the percentages are of those energies' mean size.", "method": "Plane-wave PAW DFT in our DFT code. rev-vdW-DF2 made the structures and vibrations, from starts that learned potentials proposed, and r²SCAN+rVV10, optB88-vdW and RPBE are single points on those structures. optB88-vdW is close kin to rev-vdW-DF2, so their agreement shows little. RPBE has no dispersion, so it binds large fragments too weakly, to the slab and to each other. A star marks what is adsorbed. Energies are electronic, with no zero-point energy unless they say so. PET-MAD ran with D3 dispersion. The slab is Ni42Si48, with its lowest 51 atoms held, in a cell of 1.16 nm² by 27.5 Å, with a dipole correction. Its k-mesh is 2×2 shifted for structures and 3×3 shifted for energies, which are extrapolated from a Gaussian smearing of 0.2 eV. Each energy had a search for lower electronic states. rev-vdW-DF2's also tested for a magnet, and the other methods have spin only where it found one. In a bond or a structure the slab's atoms are marked (s) and the layer's (l), and z is from the slab's highest atom under the layer alone. Atoms count as bonded within 1.22 times the sum of their covalent radii plus 0.1 Å, and hollows of different stacking aren't told apart. Wavenumbers are with the slab held still, so by the reduced mass the stretch of a bond to one of its atoms is too low, by up to about half where that atom is much the lighter. The layer is held still too, so the stretch of a heavy atom's bond to one of its light atoms can be several times too low. The layer's copies are spectators, and whatever the equation names is added to them. Every structure has that same count, which stay whole on the slab but are arranged anew, and its energy is taken against the layer alone, as its own search arranged it, which needn't be the lowest way. What is added can squeeze the spectators into the rest of a small cell, which can cost more than on a wide face at this coverage. Only a metal atom that is added, bare or in a complex, may bond to spectators, and not if one of its ligands is their like. Any other bond to one counts as another species, and so as another step. Whether such a layer would form, or last at a process's temperature, isn't tested here.", "the_layer_alone_in_rev-vdW-DF2": {"copies_by_their_bonds": {"C to 1 Si (×3)": 2}}, "known_errors": ["Against 9 binding energies of H, O and small molecules on Ru, Rh and Ir, derived from measurements, the mean absolute error was 0.33 eV (29% of the mean size) in rev-vdW-DF2, 0.49 (43%) in r²SCAN+rVV10, 0.33 (29%) in optB88-vdW and 0.29 (25%) in RPBE. In rev-vdW-DF2, all of them were too strong. RPBE's error is mostly that of NH₃ and two alkanes, which it binds too weakly or not at all. In rev-vdW-DF2, 7 differences between them of over 0.2 eV (0.61 on average) were 25% off, and 100% had the right sign. So rev-vdW-DF2 missed our pass mark (0.2 eV and 25%, with differences under 50% off and 85% right in sign). Trends between faces are barely tested. No measured case had a halogen, a precursor or a large ligand, or was on Mo or a compound.", "In all 26 whole reactions that were checked against tabulated enthalpies (of metal halides, carbonyls and RuO₄), all four methods put the way from the gaseous precursor to the film too far uphill, by a mean 1.6 to 1.9 eV a molecule (47% to 57% of the mean size). Their spread doesn't show this error, and how it's shared among the steps is unknown.", "That check is of clean faces. Among spectators only two values were checked, water's binding among O on Ru and CO's barrier to burning among O on Rh (with 0.44 of a layer, against the measured 0.5), and the mean absolute error was 0.18 eV (20% of the mean size) in rev-vdW-DF2, 0.33 (37%) in r²SCAN+rVV10, 0.18 (21%) in optB88-vdW and 0.27 (30%) in RPBE. These are too few for a pass.", "A lower arrangement may exist. A fragment that is no step's reactant has seldom had such a start.", "Of 161 random states and tops on covered faces, a search twice as long from another seed found one lower by over 0.1 eV for 29 (18%), by 1.12 eV at most, and only a higher one for 25. It found one for 1 of the 2 that had none.", "In 14 random cases with no spin in the narrower cells, VASP's r²SCAN+rVV10 gave the saddles' heights over their two ends within 0.008 eV of this program's on average (1.0% of their mean size), and 0.04 eV at worst."], "search": "The learned potential PET-MAD relaxed 56 starts, and then 64 changes to the lowest. The starts brought the free molecule down onto the layer or into a hole in it, or took its poses from the clean face, so a lower form may lie behind a barrier. One more had DFT's state on the clean face, held while the spectators settled. Some were set aside, as it broke up (3 starts). Another learned potential relaxed the lowest again. DFT relaxed 8 of the proposed structures. The given state is from one that was taken from the path of a step.", "reaction": "Ni(CH2CHCH2)Cp(g) → Ni(CH2CHCH2)(Cp)*", "its_energy_eV": {"covered": {"rev-vdW-DF2": -1.86, "r²SCAN+rVV10": -2.03, "optB88-vdW": -2.01, "RPBE": -0.27, "range": "1.76 eV, 114% of their mean size (0.17 eV without RPBE)", "signs": "agree"}, "clean": {"rev-vdW-DF2": -1.93, "r²SCAN+rVV10": -2.15, "optB88-vdW": -2.04, "RPBE": -0.57}}, "rise_from_the_clean_face_eV": {"rev-vdW-DF2": 0.06, "r²SCAN+rVV10": 0.12, "optB88-vdW": 0.03, "RPBE": 0.3, "range": "0.27 eV, 212% of their mean size (0.09 eV without RPBE)", "signs": "too near zero to tell"}, "entrance": "PET-MAD pressed the molecule through the layer onto the slab and lifted it off in several ways, and DFT relaxed only the highest point of the lowest one or two, with the height of its centre held and springs that keep its bonds from stretching far, which can raise it. A point whose layer then moved by over 0.8 Å is passed over, so the easiest way in may be lower. It lay 4.6 Å from the slab, and at -0.27 eV against the free molecule in rev-vdW-DF2. So no clear barrier over the gas was seen, but the potential may hide one further in.", "in_rev-vdW-DF2": {"bonded": "Ni to 3 Si; C to 1 Si", "bonded_on_the_clean_face": "Ni to 1 Si; C to 1 Si", "bonds_to_the_slab_Å": {"Ni1–Si(s)": [2.21, 2.23, 2.79], "C2–Si(s)": [1.94]}, "own_bonds_Å": {"Ni1–C5": 2.13, "C2–C5": 1.49, "Ni1–C7": 2.18, "C5–C7": 1.38, "Ni1–C12": 2.07, "C10–C12": 1.46, "C12–C14": 1.46, "C14–C16": 1.38, "C10–C18": 1.38, "C16–C18": 1.44}, "bader_charge_e": -1.02, "bader_charges_e": {"Ni1": -0.03, "C2": -0.6, "C5": -0.1, "C7": -0.13, "C10": -0.06, "C12": -0.17, "C14": -0.08, "C16": -0.06, "C18": -0.06}, "work_function_eV": {"the_layer_alone": 4.2, "with_it": 4.29}, "to_the_nearest_spectators_Å": ["H13–H(l) 1.96", "H4–H(l) 2.25"], "structure_Å": "Ni1 0.00 0.00 1.23; C2 2.03 1.83 2.03; H3 2.91 1.24 2.35; H4 2.25 2.88 2.27; C5 0.78 1.34 2.68; H6 0.85 0.70 3.56; C7 -0.45 1.84 2.31; H8 -1.34 1.64 2.91; H9 -0.52 2.66 1.59; C10 -1.44 -0.95 3.46; H11 -2.46 -0.60 3.31; C12 -0.63 -1.57 2.42; H13 -1.14 -2.24 1.71; C14 0.62 -1.96 3.06; H15 1.43 -2.50 2.57; C16 0.57 -1.55 4.38; H17 1.37 -1.66 5.11; C18 -0.70 -0.93 4.62; H19 -1.03 -0.51 5.58; Si(s) -1.49 0.71 -0.27; Si(s) 0.31 -1.54 -0.32; Si(s) 1.95 1.65 0.10; H(l) -0.78 -4.10 2.18; H(l) 2.08 5.13 2.32"}, "notes": ["Ni(CH2CHCH2)(Cp)* is bound differently on the clean face (Ni to 1 Si; C to 1 Si), so the two faces' values are of unlike states."], "run_times": ["a search for a fragment's layers with the learned potential PET-MAD (154 atoms): 4,420 s on 16 vCPUs (AMD EPYC).", "anneals by molecular dynamics, and relaxations with a learned potential, and not DFT (106 atoms): 54 s on one shared H100.", "relaxations with a learned potential, and not DFT, 2 runs (106 to 125 atoms): 1 to 3 s each on one shared H100.", "rev-vdW-DF2 relaxation of a slab in our DFT code, 11 runs (106 to 125 atoms): 80 to 1,021 s each on 16 vCPUs (AMD EPYC, Intel Xeon).", "rev-vdW-DF2 single point on a slab in our DFT code, with a search for lower electronic states, 6 runs (106 to 125 atoms): 51 to 1,309 s each on 16 vCPUs (AMD EPYC, Intel Xeon).", "a search for a fragment's poses with the learned potential PET-MAD (109 atoms): 1,691 s on 16 vCPUs (AMD EPYC).", "a search for a fragment's poses among spectators with the learned potential PET-MAD (125 atoms): 1,838 s on 16 vCPUs (Intel Xeon).", "a search for spectators' places around a held fragment with the learned potential PET-MAD (125 atoms): 184 s on 16 vCPUs (Intel Xeon).", "r²SCAN+rVV10 single point on a slab in our DFT code, with a search for lower electronic states, 4 runs (106 to 125 atoms): 189 to 285 s each on 16 vCPUs (AMD EPYC, Intel Xeon).", "optB88-vdW single point on a slab in our DFT code, with a search for lower electronic states, 4 runs (106 to 125 atoms): 52 to 149 s each on 16 vCPUs (AMD EPYC, Intel Xeon).", "RPBE single point on a slab in our DFT code, with a search for lower electronic states, 4 runs (106 to 125 atoms): 72 to 130 s each on 16 vCPUs (AMD EPYC, Intel Xeon).", "rev-vdW-DF2 force constants of an adsorbate by finite differences in our DFT code, 4 runs (125 atoms): 504 to 572 s each on 16 vCPUs (AMD EPYC).", "rev-vdW-DF2 relaxation with a molecule's height held in our DFT code, with the learned potential PET-MAD choosing the steps, 2 runs (125 atoms): 280 to 406 s each on 16 vCPUs (AMD EPYC, Intel Xeon)."]}